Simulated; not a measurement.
{"formula": "MgCo4P2", "space_group": "P4_2/mnm", "property": "Bader charges", "method": {"name": "r²SCAN, with Bader's analysis of the density", "program": "our DFT code", "known_error": "In our tests on over 100 crystals, our DFT code's and VASP's mean charges of an element differed by 0.01 e in the median, and by about 0.3 e at most, in perchlorates, where our DFT code's match a calculation with all the electrons."}, "notes": ["A Bader charge is not an oxidation state: in a salt it's usually smaller, and in an alloy it also counts how the atoms share the space.", "Our own script averages the atoms' charges, and gives any maximum of the density on a bond between two like atoms of a non-metal or metalloid to those atoms.", "Electrons between the atoms, as in an electride, count as an atom's unless the density has a maximum there.", "The remaining notes are on the crystal's structure and ground state.", "r²SCAN puts the magnetic metals Cr, Fe and Co too low in energy beside many of their compounds, so one that has been made can seem unstable, most of all where that element is among its competing phases.", "r²SCAN can give a metal moments that are too large, or that the real one lacks, and can choose the wrong order."], "structure": {"cell": {"a": 6.858, "c": 3.492}, "sites": [["Mg", "2a", 0, 0, 0], ["Co", "8i", 0.1664, 0.5735, 0], ["P", "4f", 0.2682, 0.2682, 0]], "relaxed_in": "r²SCAN", "starting_structure": "a calculated one from the Alexandria database"}, "values": {"mean_charges_e": {"Mg": 1.69, "Co": 0.01, "P": -0.87}, "mean_basin_volumes_Å3": {"Mg": 5.4, "Co": 11.1, "P": 16.1}}, "ground_state": {"method": "r²SCAN", "program": "our DFT code", "energy_above_hull_meV_per_atom": 94, "magnetic_order": "antiferromagnetic"}, "run_times": {"this_property": ["Our DFT code, r²SCAN single point with Bader charges (14 atoms, 500 k-points, spin-polarised): 80 s on 16 vCPUs (Intel Xeon)."]}}